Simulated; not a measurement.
{"formula": "WMo2O6", "space_group": "P4_2/mnm", "property": "effective masses", "method": {"name": "r²SCAN+U without spin–orbit coupling or phonons, as the bare bands' conductivity masses, averaged over each edge's carriers at 300 K", "program": "The DFT code and BoltzTraP2 26.3.1", "known_error": "We have no test on magnets, whose masses depend strongly on the functional and the U."}, "notes": ["A carrier's mass is the harmonic mean over directions.", "The distance to the next band is the least at one k-point, among the states within 0.1 eV of the edge.", "Spin–orbit coupling on its heavy atoms can change the masses markedly.", "The moments are held in their order, which a real crystal may have lost at 300 K. Another order, even of nearly the same energy, can halve or double a heavy mass.", "These masses can depend strongly on the U, and with the same U two codes differed by a quarter in one of our tests. Real carriers in such a crystal may hop as small polarons, which are left out.", "Coordinates of k are in the reciprocal axes of the conventional cell.", "The remaining notes are on the crystal's structure and ground state.", "The gap in r²SCAN+U may be too narrow, but a U on Mo or W can also open a gap in a crystal that is really a metal.", "r²SCAN+U can choose the wrong magnetic order, or give one to a crystal that really has none."], "caution": "The crystal's structure or ground state is in some doubt; see the notes after the results.", "values": {"electron_mass_mₑ": 1.0, "electron_masses_by_direction_mₑ": {"in the ab plane": 1.0, "along c": 1.1}, "electron_density_of_states_mass_mₑ": 0.97, "effective_density_of_conduction_states_at_300_K_per_cm3": 2.4e+19, "conduction_bottom_at": "Γ", "distance_to_the_next_conduction_band_of_its_spin_eV": 0.38, "hole_mass_mₑ": 2.8, "hole_masses_by_direction_mₑ": {"in the ab plane": 2.0, "along c": 10}, "hole_density_of_states_mass_mₑ": 7.0, "effective_density_of_valence_states_at_300_K_per_cm3": 4.6e+20, "valence_top_at": "near k = (0.27, 0.27, 0)", "distance_to_the_next_valence_band_of_its_spin_eV": 0.0}, "structure": {"cell": {"a": 4.776, "c": 9.368}, "sites": [["W", "2a", 0, 0, 0], ["Mo", "4e", 0, 0, 0.3359], ["O", "4f", 0.2873, 0.2873, 0], ["O", "8j", 0.3106, 0.3106, 0.3477]], "relaxed_in": "r²SCAN+U (U = 3 eV on W and 2.7 eV on Mo)", "starting_structure": "a calculated one from the Alexandria database"}, "ground_state": {"method": "r²SCAN+U", "program": "dft", "energy_above_hull_meV_per_atom": 0, "magnetic_order": "antiferromagnetic"}, "notes_on_the_results": {"notes": ["The remaining notes are on the crystal's structure and ground state.", "A U works against bonds between atoms of Mo or W, and favours moments in their place: in our tests with r²SCAN, it removed the pairs of MoO₂'s measured structure, and took the real La₂Mo₂O₇ from 9 to 67 meV per atom above the hull. Here such atoms have moments and lie near enough to bond, so those moments, the structure and any gap may be false, and the crystal may seem more stable than it is."]}, "run_times": {"this_property": ["r²SCAN+U single point with band energies, 6 runs (18 atoms, 192 k-points, spin-polarised): from 16 s (bands at 17 k-points) to 56 s (bands at 320 k-points) on 16 vCPUs (AMD EPYC), summing to 3.9 min.", "r²SCAN+U single point with band energies (18 atoms, 192 k-points, bands at 1 k-point, spin-polarised): 31 s on 4 vCPUs (AMD EPYC).", "BoltzTraP2, band interpolation and Boltzmann transport (18 atoms, 14 bands, 439 irreducible k-points): 16 s on 4 vCPUs (AMD EPYC).", "Together these used 65 vCPU-minutes."]}}